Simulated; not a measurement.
{"formula": "CuSnSbS4", "space_group": "Imma", "property": "orbital make-up of the electronic states", "method": {"name": "r²SCAN, with Löwdin's projections of the states", "program": "our DFT code", "known_error": "In our tests on 61 crystals, our DFT code and VASP agreed within 0.05 eV on a centre and 1 point on a share nine times in ten, but another choice of orbitals often changes a share by 10 to 60% of itself, and typically moves a centre by 0.1 eV, or by 0.3 for an early metal's d and 0.7 for a metal's p."}, "notes": ["Our DFT code projects the states on free atoms' orbitals, made orthogonal by Löwdin's method, and our own script averages over energy, so counts and shares are approximate.", "A shell's centre is the mean energy of the middle 80% of its filled states, over all its element's atoms, and its marks are the means around their 10% and 90% points. Its count includes its share of the bonds, so a formally empty shell has one too.", "Energies are from the Fermi level, and states are counted down to −12 eV, or −17 for Sn 5s, Sn 5p, Sb 5s, Sb 5p and S 3p. A shell may have gaps between its marks, so its centre is a mean and needn't be a level. Weight in a distant band can pull a mark far out, and the centre too.", "Densities of states are of both spins, and are converged to about 5%, except beside narrow peaks and in dips. Those at the Fermi level are averaged over about 0.1 eV, so beside a steep edge they take in its tail.", "The rest of the states lies in shells that aren't named, such as most elements' outer s, or in no orbital, as between the atoms. Most metals' empty p shells aren't projected on, so their neighbours' counts and shares take in part of that weight.", "These states are calculated without spin–orbit coupling, which would split Sb 5p and Sn 5p.", "The remaining notes are on the crystal's structure and ground state.", "r²SCAN puts Cu's and Ag's filled d levels too high, so such a compound's gap is typically 0.6 to 1.1 eV too narrow, and can close."], "structure": {"cell": {"a": 7.512, "b": 7.683, "c": 10.589}, "sites": [["Cu", "4e", 0, 0.25, 0.6316], ["Sn", "4a", 0, 0, 0], ["Sb", "4c", 0.25, 0.25, 0.25], ["S", "8h", 0, 0.0059, 0.7557], ["S", "8i", 0.2415, 0.25, 0.9916]], "relaxed_in": "r²SCAN", "starting_structure": "a calculated one from the Alexandria database"}, "values": {"filled_shells": {"Cu 3d": {"electrons_per_atom": 9.7, "centre_eV": -2.24, "lower_mark_eV": -4.0, "upper_mark_eV": -1.1}, "Sn 5s": {"electrons_per_atom": 1.3, "centre_eV": -8.55, "lower_mark_eV": -14.6, "upper_mark_eV": -4.0}, "Sn 5p": {"electrons_per_atom": 1.9, "centre_eV": null, "lower_mark_eV": null, "upper_mark_eV": -2.8}, "Sb 5s": {"electrons_per_atom": 1.9, "centre_eV": -8.23, "lower_mark_eV": -13.3, "upper_mark_eV": -0.6}, "Sb 5p": {"electrons_per_atom": 2.3, "centre_eV": null, "lower_mark_eV": null, "upper_mark_eV": -2.4}, "S 3p": {"electrons_per_atom": 4.7, "centre_eV": -3.68, "lower_mark_eV": -6.6, "upper_mark_eV": -1.1}}, "states_at_the_fermi_level_per_eV_per_atom": 0.19, "mean_states_per_eV_per_atom_in_ranges_from_the_fermi_level": {"−1.5 to 0 eV": 0.53, "−0.3 to 0 eV": 0.31, "0 to 0.3 eV": 0.097, "0 to 1.5 eV": 0.19}, "shares_at_the_fermi_level_percent": {"S 3p": 60, "Sb 5s": 14, "Cu 3d": 11, "Sn 5s": 8, "Sb 5p": 1, "Sn 5p": 1, "the rest": 5}, "states_at_the_fermi_level_per_eV_per_atom_of_its_element": {"Cu 3d": 0.16, "Sn 5s": 0.11, "Sn 5p": 0.009, "Sb 5s": 0.19, "Sb 5p": 0.011, "S 3p": 0.21}}, "ground_state": {"method": "r²SCAN", "program": "our DFT code", "energy_above_hull_meV_per_atom": 64, "magnetic_order": "none"}, "notes_on_the_results": {"notes": ["Part of Sn 5p lies far down, among the s bands, which pull its lower mark down to −14.1 eV, and can pull its centre too, which comes out at −6.94 eV, so neither is given as a value.", "Part of Sb 5p lies far down, among the s bands, which pull its lower mark down to −13.4 eV, and can pull its centre too, which comes out at −5.47 eV, so neither is given as a value.", "Within 1.5 eV of the Fermi level the density of states, per eV and atom and averaged over about 0.1 eV, is highest (1.00) at −1.25 eV. Within 1.5 eV of the Fermi level it is lowest (0.014) at +1.35 eV."]}, "run_times": {"this_property": ["Our DFT code, r²SCAN single point with density of states (14 atoms, 6×6×6 k-mesh, 11×11×11 k-mesh for the density of states): 39 s on 16 vCPUs (AMD EPYC)."]}}